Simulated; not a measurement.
{"formula": "La3CSe2", "space_group": "Fddd", "property": "electric field gradients and quadrupole couplings", "method": {"name": "r²SCAN+rVV10", "program": "dft", "known_error": "In our tests on 74 crystals, 83 quadrupole couplings of various elements lay typically 10% from the measured ones, and within 25% four times in five, though small ones can be far off."}, "notes": ["The gradients are for atoms at rest. Vzz is the tensor's principal value of largest size. A coupling is the size of eQVzz/h, for the isotope's tabulated quadrupole moment Q (Stone, IAEA, INDC(NDS)-0833, 2021). A site's number counts its element's sites in the structure's order."], "caution": "Some of these results are doubtful; see the notes after them.", "values": {"sites": {"La1": {"Vzz_1e21_V_per_m2": -3.94, "asymmetry": 0.63, "Vzz_axis": "along c", "isotope": "139La", "quadrupole_coupling_size_MHz": 19.6, "highest_NQR_line_MHz": 4.03}, "La2": {"Vzz_1e21_V_per_m2": -5.36, "asymmetry": 0.83, "Vzz_axis": "at 27° to its shortest bond (to C)", "isotope": "139La", "quadrupole_coupling_size_MHz": 26.7, "highest_NQR_line_MHz": 5.29}, "C": {"Vzz_1e21_V_per_m2": 0.25, "asymmetry": 0.07}, "Se1": {"Vzz_1e21_V_per_m2": -2.48, "asymmetry": 0.34}, "Se2": {"Vzz_1e21_V_per_m2": 2.34, "asymmetry": 0.31}}}, "structure": {"origin_choice": 2, "cell": {"a": 8.446, "b": 11.831, "c": 24.707}, "sites": [["La", "16e", 0.3385, 0.125, 0.125], ["La", "32h", 0.1088, 0.3593, 0.2153], ["C", "16g", 0.125, 0.125, 0.0406], ["Se", "16g", 0.125, 0.125, 0.3784], ["Se", "16g", 0.125, 0.125, 0.5457]], "relaxed_in": "r²SCAN+rVV10", "starting_structure": "a calculated one from the Alexandria database"}, "ground_state": {"method": "r²SCAN+rVV10", "program": "dft", "energy_above_hull_meV_per_atom": 5, "magnetic_order": "none"}, "notes_on_the_results": {"notes": ["At C, Se1 and Se2, a coarser mesh of k-points may change the gradient by up to a quarter, or by 0.04 × 10²¹ V/m² where it is small.", "Where the asymmetry is near 1, Vzz's sign and axis say little."]}, "run_times": {"this_property": ["r²SCAN+rVV10 single point with electric field gradients, 2 runs (24 atoms): 36 s (144 k-points) and 52 s (320 k-points) on 16 vCPUs (Intel Xeon)."]}}